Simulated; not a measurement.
{"material": "ErAs on AlGaAs₂(001)", "family": "semiconductors under one contact", "design": {"semiconductor": "AlGaAs2", "face": "(001)", "contact": "ErAs"}, "name": "ErAs on AlGaAs₂(001)", "semiconductor": "AlGaAs2", "semiconductor_face": "(001)", "contact": "ErAs", "contact_structure": "rock salt", "contact_space_group": "Fm-3m", "spin": "none, so any magnetic order is left out", "terminating_element": null, "segregated_element": null, "method": "Periodic cells of alternating semiconductor and contact, each with two interfaces and its own orientation of the contact, which takes the strain. The learned potential PET-MAD chose each cell's endings and arrangement. Our DFT code then relaxed all but the semiconductor's middle in r²SCAN (PAW, 480 eV). A barrier joins r²SCAN's Fermi level to the bulk's HSE06 band edges through the electrostatic potential in that middle, with spin–orbit coupling in the valence edge. It and the interface energy are means of the cell's two interfaces. The interface energy is against the bulk semiconductor and the strained contact, whose strain energy is the learned potential's, at the chemical potentials given, which are in the middle of any range that is left free, and against the pure element for any added atoms. That with no reservoir has each cell at the potentials that favour it least, of those that the two crystals allow with the difference between the two mixed elements held as given. A relaxation has settled once its forces are under 0.12 eV/Å and the next step promises under 0.03 eV, or once they are under 0.35 eV/Å and two steps have gained under 0.03 eV.", "check_against_measurements": {"summary": "The calculated electron barriers were compared with 84 published values, for cleanly laid metals and a few silicides on 16 semiconductors, and their difference between two semiconductors under one contact was 0.42 eV off (root mean square), or 0.38 eV without two partly finished cases. Diamond, SiC, GaN and ZnO were then set aside, as their barriers had been 0.6 to 1.2 eV off in separate checks of changing the contact, and on the other eleven it was 0.30 eV off, against 0.58 eV for predicting none, with barriers that were 0.16 eV too low on average, and nearly 0.4 eV on ZnS, ZnTe and CdTe. The difference between two contacts on one III–V crystal was worse than predicting none, and so was that between two nitrides or other such compounds on Si or Ge. On Ge, counting a later comparison, six of the seven contacts that were calculated under 0.35 eV measure 0.49 to 0.60. The ordered alloys, InAs, GaSb, AlSb, AlP, BP, BAs, BeTe, CdSe, the polar faces of CdS, compound contacts on any of these but Si and Ge, hole barriers, interface energies and the effect of changing the face are unchecked.", "properties": {"electron barrier": {"bar": "missed, with an error in a change of 0.42 eV, against a bar of 0.40 and 1.50 for predicting no change, once two partly finished cases are counted", "least_change_taken_as_resolved": "0.45 eV"}}, "failed": {"a barrier's change between two contacts on one III–V crystal": "an error in a change of 0.22 eV, against a bar of 0.40 and 0.17 for predicting no change", "a barrier's change between two nitrides or other such compounds on Si or Ge": "an error in a change of 0.36 eV, against a bar of 0.40 and 0.26 for predicting no change"}}, "known_limit": "Where our DFT code holds a lanthanide's 4f shell in the core, it uses pslibrary's PAW files with an added f projector. That projector was set by agreement with VASP, so a repeat in VASP isn't wholly independent.", "notes": ["arsenic's chemical potential is against its layers as r²SCAN relaxed them, which lie much further apart than in grey arsenic", "the 4f electrons of Er are held in the core, as for a trivalent atom", "every interface is clean and at 0 K; the search lets the outer 3 to 4 Å of each crystal mix, which for a reactive metal can take up most or all of the contact, as that may be only 11 Å thick", "the search is short and can miss the lowest arrangement, and the barriers have no image lowering or band bending", "the k-mesh is shifted to leave out the zone's centre, so states at a band's very edge aren't sampled; a negative barrier means that the Fermi level lies in the band, and its size is rough", "VASP supplied the band edges' small steps from the k-mesh to the true extrema, and the spin–orbit shift", "the learned potential was given Y in place of Er", "the two mixed elements' chemical potentials differ as the energies of formation of AlAs and GaAs do, or as nearly as the contact allows", "AlGaAs₂ is an ordered crystal, which stands for the alloy with equal parts", "a parent compound's calculated gap is 0.2 to 0.4 eV too narrow, so this crystal's is probably narrower than the real alloy's"], "caution": "Some of these results are doubtful; see the notes after them.", "electron_barrier_eV": 1.34, "hole_barrier_eV": 0.4, "hse06_band_gap_eV": 1.74, "interface_energy_J_per_m2": 0.87, "interface_energy_with_no_reservoir_J_per_m2": 0.93, "values_are": "means over the cells", "cells_without_a_result": 0, "barrier_standard_error_eV": 0.1, "barrier_standard_error_is": "from the 0.14 eV by which such a contact's cells usually scatter", "chemical_potentials_against_the_elements_eV": {"Al": -0.79, "Ga": -0.45, "As": -0.45, "Er": -3.15}, "cells": [{"contact_face": "(100)", "contact_strains_percent": [-1.2, -1.2], "area_angstrom2": 64.5, "formula": "Al16As52Er20Ga16", "electron_barrier_eV": 1.44, "hole_barrier_eV": 0.3, "interface_energy_J_per_m2": 0.75, "k_mesh": [4, 4, 1], "largest_force_eV_per_angstrom": 0.083, "relaxation_settled": true, "thickest_mixed_layer_angstrom": 0.0, "contact_atoms": 40, "contact_atoms_over_3.6_angstrom_from_the_semiconductors": 24, "structure_from_the_learned_potential": {"lattice_angstrom": [[8.029, 0.0, 0.0], [0.0, 8.029, 0.0], [-2.004, 1.979, 37.496]], "species": ["As", "As", "As", "As", "Er", "Er", "Er", "Er", "Er", "Er", "Er", "Er", "As", "As", "As", "As", "Ga", "Ga", "As", "As", "As", "As", "Al", "Al", "Al", "Al", "As", "As", "As", "As", "Ga", "Ga", "Ga", "Ga", "As", "As", "As", "As", "Al", "Al", "Al", "Al", "As", "As", "As", "As", "Ga", "Ga", "Ga", "Ga", "As", "As", "As", "As", "Al", "Al", "Al", "Al", "As", "As", "As", "As", "Ga", "Ga", "Ga", "Ga", "As", "As", "As", "As", "Al", "Al", "Al", "Al", "As", "As", "As", "As", "Ga", "Ga", "As", "As", "As", "As", "Er", "Er", "Er", "Er", "Er", "Er", "Er", "Er", "As", "As", "As", "As", "Er", "Er", "Er", "Er", "As", "As", "As", "As"], "cartesian_positions_angstrom": [[2.038, 0.019, -17.252], [6.053, 4.034, -17.252], [1.965, 4.032, -17.253], [5.98, 0.017, -17.253], [-0.004, 6.078, -17.235], [4.011, 2.064, -17.235], [-0.005, 1.985, -17.233], [4.01, 6.0, -17.233], [2.107, 0.012, -14.341], [1.902, 4.028, -14.342], [6.122, 4.026, -14.341], [5.917, 0.013, -14.341], [-0.003, 1.906, -14.254], [4.011, 5.921, -14.254], [-0.004, 6.148, -14.254], [4.011, 2.134, -14.254], [4.01, 4.018, -12.181], [8.024, 8.031, -12.18], [2.243, 8.033, -11.375], [1.763, 4.021, -11.372], [6.257, 4.019, -11.375], [5.778, 8.035, -11.372], [2.008, 2.013, -9.947], [6.022, 6.027, -9.946], [6.024, 2.013, -9.945], [2.01, 6.027, -9.944], [4.015, 2.023, -8.52], [0.001, 6.038, -8.519], [0.001, 1.999, -8.518], [4.016, 6.013, -8.517], [4.016, 8.033, -7.113], [0.002, 4.018, -7.113], [0.002, 8.033, -7.087], [4.017, 4.017, -7.087], [6.019, 0.0, -5.666], [6.03, 4.015, -5.666], [2.015, 0.0, -5.666], [2.004, 4.015, -5.666], [6.022, 6.022, -4.256], [6.022, 2.007, -4.256], [2.007, 6.022, -4.256], [2.007, 2.007, -4.256], [0.0, 6.022, -2.844], [0.0, 2.007, -2.844], [4.015, 6.022, -2.844], [4.015, 2.007, -2.844], [0.0, 0.0, -1.422], [0.0, 4.015, -1.422], [4.015, 0.0, -1.422], [4.015, 4.015, -1.422], [6.022, 0.0, 0.0], [6.022, 4.015, 0.0], [2.007, 0.0, 0.0], [2.007, 4.015, 0.0], [6.022, 6.022, 1.411], [6.022, 2.007, 1.411], [2.007, 6.022, 1.411], [2.007, 2.007, 1.411], [0.0, 6.022, 2.822], [0.0, 2.007, 2.822], [4.015, 6.022, 2.822], [4.015, 2.007, 2.822], [0.0, 0.0, 4.245], [0.0, 4.015, 4.245], [4.015, 0.0, 4.245], [4.015, 4.015, 4.245], [6.03, -0.005, 5.666], [6.014, 4.011, 5.667], [1.999, -0.004, 5.667], [2.016, 4.01, 5.666], [6.02, 2.002, 7.091], [6.02, 6.019, 7.093], [2.006, 6.016, 7.09], [2.006, 2.005, 7.092], [8.027, 2.241, 8.52], [4.012, 6.255, 8.52], [8.028, 5.779, 8.522], [4.013, 1.764, 8.522], [0.016, 8.023, 9.329], [4.026, 4.008, 9.33], [5.903, 4.008, 11.403], [1.889, 8.023, 11.402], [2.117, 4.008, 11.408], [6.131, 8.023, 11.409], [-0.004, 5.912, 11.49], [-0.005, 2.103, 11.49], [4.011, 6.118, 11.49], [4.011, 1.897, 11.49], [2.042, 4.009, 14.38], [5.978, 4.008, 14.38], [1.963, 8.022, 14.38], [6.056, 8.024, 14.38], [8.025, 2.038, 14.404], [8.022, 5.98, 14.404], [4.01, 6.053, 14.404], [4.008, 1.965, 14.404], [-0.008, 6.008, 17.321], [0.003, 2.003, 17.321], [4.017, 6.018, 17.321], [4.007, 1.993, 17.321], [6.025, 8.028, 17.324], [6.012, 4.0, 17.323], [1.997, 8.015, 17.323], [2.01, 4.013, 17.324]]}, "structure_relaxed_in_r2scan": {"lattice_angstrom": [[8.029, 0.0, 0.0], [0.0, 8.029, 0.0], [-2.008, 1.988, 37.376]], "species": ["As", "As", "As", "As", "Er", "Er", "Er", "Er", "Er", "Er", "Er", "Er", "As", "As", "As", "As", "Ga", "Ga", "As", "As", "As", "As", "Al", "Al", "Al", "Al", "As", "As", "As", "As", "Ga", "Ga", "Ga", "Ga", "As", "As", "As", "As", "Al", "Al", "Al", "Al", "As", "As", "As", "As", "Ga", "Ga", "Ga", "Ga", "As", "As", "As", "As", "Al", "Al", "Al", "Al", "As", "As", "As", "As", "Ga", "Ga", "Ga", "Ga", "As", "As", "As", "As", "Al", "Al", "Al", "Al", "As", "As", "As", "As", "Ga", "Ga", "As", "As", "As", "As", "Er", "Er", "Er", "Er", "Er", "Er", "Er", "Er", "As", "As", "As", "As", "Er", "Er", "Er", "Er", "As", "As", "As", "As"], "cartesian_positions_angstrom": [[2.038, 0.02, -17.221], [6.053, 4.035, -17.221], [1.97, 4.024, -17.221], [5.985, 0.009, -17.22], [-0.003, 6.058, -17.208], [4.012, 2.044, -17.208], [-0.003, 2.0, -17.207], [4.011, 6.015, -17.207], [2.077, 0.013, -14.349], [1.931, 4.028, -14.35], [6.092, 4.028, -14.35], [5.946, 0.013, -14.35], [-0.006, 1.935, -14.266], [4.009, 5.95, -14.266], [-0.001, 6.12, -14.264], [4.013, 2.105, -14.264], [4.012, 4.016, -12.127], [8.026, 8.03, -12.127], [2.259, 8.037, -11.399], [1.75, 4.019, -11.399], [6.274, 4.022, -11.399], [5.764, 8.033, -11.399], [2.005, 2.013, -9.957], [6.02, 6.027, -9.957], [6.021, 2.012, -9.96], [2.006, 6.027, -9.96], [4.014, 2.023, -8.529], [-0.001, 6.038, -8.529], [-0.002, 1.999, -8.529], [4.012, 6.014, -8.529], [4.014, 8.033, -7.114], [-0.001, 4.018, -7.114], [-0.001, 8.032, -7.092], [4.014, 4.018, -7.092], [6.017, 0.001, -5.677], [6.026, 4.015, -5.677], [2.011, 0.0, -5.677], [2.002, 4.015, -5.677], [6.022, 6.022, -4.256], [6.022, 2.007, -4.256], [2.007, 6.022, -4.256], [2.007, 2.007, -4.256], [0.0, 6.022, -2.844], [0.0, 2.007, -2.844], [4.015, 6.022, -2.844], [4.015, 2.007, -2.844], [0.0, 0.0, -1.422], [0.0, 4.015, -1.422], [4.015, 0.0, -1.422], [4.015, 4.015, -1.422], [6.022, 0.0, 0.0], [6.022, 4.015, 0.0], [2.007, 0.0, 0.0], [2.007, 4.015, 0.0], [6.022, 6.022, 1.411], [6.022, 2.007, 1.411], [2.007, 6.022, 1.411], [2.007, 2.007, 1.411], [0.0, 6.022, 2.822], [0.0, 2.007, 2.822], [4.015, 6.022, 2.822], [4.015, 2.007, 2.822], [0.0, 0.0, 4.245], [0.0, 4.015, 4.245], [4.015, 0.0, 4.245], [4.015, 4.015, 4.245], [6.03, -0.0, 5.676], [6.014, 4.013, 5.676], [2.0, -0.002, 5.676], [2.015, 4.014, 5.675], [6.022, 2.006, 7.11], [6.022, 6.021, 7.107], [2.007, 6.02, 7.11], [2.007, 2.006, 7.107], [8.031, 2.259, 8.553], [4.016, 6.274, 8.553], [8.027, 5.768, 8.552], [4.012, 1.753, 8.552], [0.005, 8.028, 9.284], [4.017, 4.013, 9.284], [5.934, 4.01, 11.426], [1.92, 8.024, 11.426], [2.09, 4.014, 11.425], [6.104, 8.029, 11.425], [-0.003, 5.946, 11.508], [-0.003, 2.077, 11.509], [4.012, 6.092, 11.509], [4.012, 1.932, 11.508], [2.026, 4.012, 14.37], [5.996, 4.011, 14.372], [1.981, 8.025, 14.372], [6.04, 8.026, 14.37], [8.031, 2.038, 14.383], [8.02, 5.984, 14.383], [4.016, 6.053, 14.383], [4.005, 1.969, 14.383], [-0.006, 6.015, 17.272], [-0.002, 2.005, 17.272], [4.013, 6.019, 17.272], [4.009, 2.0, 17.272], [6.028, 8.035, 17.273], [6.008, 4.0, 17.272], [1.993, 8.014, 17.272], [2.014, 4.02, 17.273]]}}, {"contact_face": "(100)", "contact_strains_percent": [-1.2, -1.2], "area_angstrom2": 80.6, "formula": "Al20As65Er25Ga23", "electron_barrier_eV": 1.24, "hole_barrier_eV": 0.5, "interface_energy_J_per_m2": 0.98, "k_mesh": [4, 4, 1], "largest_force_eV_per_angstrom": 0.04, "relaxation_settled": true, "thickest_mixed_layer_angstrom": 0.0, "contact_atoms": 50, "contact_atoms_over_3.6_angstrom_from_the_semiconductors": 30, "structure_from_the_learned_potential": {"lattice_angstrom": [[4.015, 8.029, 0.0], [-8.029, 4.015, 0.0], [-1.614, 0.774, 38.654]], "species": ["As", "As", "Er", "Er", "Er", "Er", "Er", "As", "As", "As", "Er", "Er", "As", "Er", "Er", "As", "As", "As", "As", "Er", "Ga", "Ga", "Ga", "Ga", "As", "As", "As", "As", "As", "Al", "Al", "Al", "Al", "Al", "As", "As", "As", "As", "As", "Ga", "Ga", "Ga", "Ga", "Ga", "As", "As", "As", "As", "As", "Al", "Al", "Al", "Al", "Al", "As", "As", "As", "As", "As", "Ga", "Ga", "Ga", "Ga", "Ga", "As", "As", "As", "As", "As", "Al", "Al", "Al", "Al", "Al", "As", "As", "As", "As", "As", "Ga", "Ga", "Ga", "Ga", "Ga", "As", "As", "As", "As", "As", "Al", "Al", "Al", "Al", "Al", "As", "As", "As", "As", "As", "Ga", "Ga", "Ga", "Ga", "Er", "As", "As", "As", "As", "Er", "Er", "As", "Er", "Er", "As", "As", "As", "Er", "Er", "Er", "Er", "Er", "As", "As", "Er", "Er", "Er", "Er", "Er", "As", "As", "As", "As", "As"], "cartesian_positions_angstrom": [[-0.822, 6.455, -17.899], [-3.19, 9.637, -17.928], [2.011, 6.035, -17.892], [-3.645, 6.815, -17.805], [-0.369, 9.28, -17.777], [-1.218, 3.629, -17.787], [-6.808, 4.429, -17.792], [-4.012, 4.035, -17.698], [1.598, 3.213, -17.775], [-1.596, 0.834, -17.767], [-0.786, 6.414, -15.12], [-3.226, 9.665, -15.136], [2.011, 6.032, -15.086], [2.395, 8.799, -14.809], [1.626, 3.267, -14.813], [-6.822, 4.413, -14.746], [-1.203, 3.638, -14.738], [-3.6, 6.86, -14.589], [-0.412, 9.224, -14.586], [-4.014, 4.027, -13.812], [-0.29, 4.846, -12.547], [-3.717, 11.226, -12.557], [-3.894, 8.536, -12.507], [-0.118, 7.541, -12.498], [1.923, 4.004, -11.508], [2.1, 8.054, -11.508], [-2.259, 4.094, -11.364], [-5.765, 3.945, -11.364], [-2.01, 8.036, -11.051], [-6.047, 5.979, -10.022], [-1.98, 2.064, -10.018], [2.011, 6.028, -10.012], [-1.901, 10.12, -9.798], [-2.113, 5.95, -9.8], [0.002, 2.011, -8.576], [0.012, 6.017, -8.546], [-4.024, 10.05, -8.544], [-4.118, 6.037, -8.464], [-3.91, 1.999, -8.463], [-0.018, 0.013, -7.122], [0.022, 4.01, -7.123], [0.021, 8.008, -7.085], [-4.032, 8.057, -7.086], [-4.013, 4.019, -7.061], [-6.041, 4.009, -5.668], [2.001, 4.018, -5.657], [2.018, 8.027, -5.657], [-1.984, 4.021, -5.669], [-2.005, 8.03, -5.674], [-2.007, 10.037, -4.256], [-6.022, 6.022, -4.256], [2.007, 6.022, -4.256], [-2.007, 2.007, -4.256], [-2.007, 6.022, -4.256], [0.0, 10.037, -2.844], [-4.015, 6.022, -2.844], [-4.015, 10.037, -2.844], [0.0, 2.007, -2.844], [0.0, 6.022, -2.844], [-4.015, 4.015, -1.422], [-4.015, 8.029, -1.422], [0.0, 0.0, -1.422], [0.0, 4.015, -1.422], [0.0, 8.029, -1.422], [-6.022, 4.015, 0.0], [2.007, 4.015, 0.0], [2.007, 8.029, 0.0], [-2.007, 4.015, 0.0], [-2.007, 8.029, 0.0], [-2.007, 10.037, 1.411], [-6.022, 6.022, 1.411], [2.007, 6.022, 1.411], [-2.007, 2.007, 1.411], [-2.007, 6.022, 1.411], [0.0, 10.037, 2.822], [-4.015, 6.022, 2.822], [-4.015, 10.037, 2.822], [0.0, 2.007, 2.822], [0.0, 6.022, 2.822], [-4.015, 4.015, 4.245], [-4.015, 8.029, 4.245], [0.0, 0.0, 4.245], [0.0, 4.015, 4.245], [0.0, 8.029, 4.245], [-6.027, 4.008, 5.684], [2.014, 4.111, 5.638], [2.007, 8.025, 5.706], [-2.014, 3.909, 5.638], [-2.001, 8.031, 5.686], [-6.103, 6.114, 6.961], [-1.93, 5.922, 6.96], [-2.009, 10.036, 7.147], [1.965, 6.06, 7.171], [-1.968, 1.959, 7.174], [-4.017, 6.013, 8.212], [-0.069, 5.765, 8.516], [0.067, 2.244, 8.519], [-4.025, 10.121, 8.661], [0.006, 9.942, 8.663], [-4.507, 4.127, 9.666], [-3.52, 7.905, 9.653], [-7.198, 4.3, 9.714], [-0.83, 7.728, 9.704], [-0.004, 4.006, 10.956], [-5.207, 7.606, 11.743], [-2.837, 4.419, 11.75], [-0.393, 1.202, 11.904], [0.38, 6.817, 11.891], [0.754, 9.644, 11.968], [-4.78, 10.413, 11.957], [-2.013, 10.031, 12.238], [-5.647, 4.795, 12.295], [-2.398, 7.233, 12.276], [0.812, 9.615, 14.928], [3.192, 6.42, 14.902], [-0.009, 4.002, 14.901], [-0.402, 1.212, 14.95], [0.39, 6.793, 14.921], [-2.789, 4.372, 14.962], [-5.259, 7.644, 14.958], [-2.01, 10.027, 15.044], [-5.612, 4.827, 15.092], [-2.434, 7.196, 15.056], [-5.624, 4.81, 17.983], [-0.01, 3.997, 17.889], [-2.421, 7.21, 17.904], [3.206, 6.412, 17.842], [0.807, 9.623, 17.904], [-5.233, 7.623, 17.906], [0.393, 6.817, 17.852], [-2.006, 10.026, 17.956], [-0.408, 1.187, 17.908], [-2.813, 4.4, 17.913]]}, "structure_relaxed_in_r2scan": {"lattice_angstrom": [[4.015, 8.029, 0.0], [-8.029, 4.015, 0.0], [-1.612, 0.778, 38.478]], "species": ["As", "As", "Er", "Er", "Er", "Er", "Er", "As", "As", "As", "Er", "Er", "As", "Er", "Er", "As", "As", "As", "As", "Er", "Ga", "Ga", "Ga", "Ga", "As", "As", "As", "As", "As", "Al", "Al", "Al", "Al", "Al", "As", "As", "As", "As", "As", "Ga", "Ga", "Ga", "Ga", "Ga", "As", "As", "As", "As", "As", "Al", "Al", "Al", "Al", "Al", "As", "As", "As", "As", "As", "Ga", "Ga", "Ga", "Ga", "Ga", "As", "As", "As", "As", "As", "Al", "Al", "Al", "Al", "Al", "As", "As", "As", "As", "As", "Ga", "Ga", "Ga", "Ga", "Ga", "As", "As", "As", "As", "As", "Al", "Al", "Al", "Al", "Al", "As", "As", "As", "As", "As", "Ga", "Ga", "Ga", "Ga", "Er", "As", "As", "As", "As", "Er", "Er", "As", "Er", "Er", "As", "As", "As", "Er", "Er", "Er", "Er", "Er", "As", "As", "Er", "Er", "Er", "Er", "Er", "As", "As", "As", "As", "As"], "cartesian_positions_angstrom": [[-0.827, 6.45, -17.838], [-3.19, 9.632, -17.867], [2.008, 6.032, -17.833], [-3.645, 6.811, -17.771], [-0.369, 9.276, -17.745], [-1.222, 3.626, -17.751], [-6.806, 4.423, -17.756], [-4.014, 4.03, -17.615], [1.599, 3.206, -17.732], [-1.598, 0.83, -17.718], [-0.79, 6.409, -15.119], [-3.228, 9.664, -15.138], [2.007, 6.03, -15.011], [2.397, 8.797, -14.847], [1.619, 3.262, -14.854], [-6.828, 4.406, -14.737], [-1.2, 3.637, -14.733], [-3.606, 6.868, -14.598], [-0.412, 9.208, -14.593], [-4.015, 4.022, -13.83], [-0.278, 4.839, -12.558], [-3.73, 11.226, -12.565], [-3.91, 8.528, -12.52], [-0.101, 7.542, -12.51], [1.911, 4.001, -11.516], [2.11, 8.05, -11.515], [-2.272, 4.091, -11.383], [-5.756, 3.946, -11.384], [-2.009, 8.034, -11.072], [-6.043, 5.971, -10.031], [-1.985, 2.065, -10.03], [2.009, 6.025, -10.013], [-1.897, 10.114, -9.816], [-2.117, 5.952, -9.817], [0.001, 2.01, -8.582], [0.006, 6.011, -8.55], [-4.02, 10.053, -8.549], [-4.119, 6.039, -8.467], [-3.91, 1.995, -8.467], [-0.021, 0.012, -7.125], [0.023, 4.007, -7.125], [0.019, 8.005, -7.088], [-4.032, 8.058, -7.088], [-4.014, 4.017, -7.068], [-6.043, 4.008, -5.678], [2.0, 4.019, -5.663], [2.016, 8.026, -5.663], [-1.985, 4.023, -5.678], [-2.007, 8.03, -5.682], [-2.007, 10.037, -4.256], [-6.022, 6.022, -4.256], [2.007, 6.022, -4.256], [-2.007, 2.007, -4.256], [-2.007, 6.022, -4.256], [0.0, 10.037, -2.844], [-4.015, 6.022, -2.844], [-4.015, 10.037, -2.844], [0.0, 2.007, -2.844], [0.0, 6.022, -2.844], [-4.015, 4.015, -1.422], [-4.015, 8.029, -1.422], [0.0, 0.0, -1.422], [0.0, 4.015, -1.422], [0.0, 8.029, -1.422], [-6.022, 4.015, 0.0], [2.007, 4.015, 0.0], [2.007, 8.029, 0.0], [-2.007, 4.015, 0.0], [-2.007, 8.029, 0.0], [-2.007, 10.037, 1.411], [-6.022, 6.022, 1.411], [2.007, 6.022, 1.411], [-2.007, 2.007, 1.411], [-2.007, 6.022, 1.411], [0.0, 10.037, 2.822], [-4.015, 6.022, 2.822], [-4.015, 10.037, 2.822], [0.0, 2.007, 2.822], [0.0, 6.022, 2.822], [-4.015, 4.015, 4.245], [-4.015, 8.029, 4.245], [0.0, 0.0, 4.245], [0.0, 4.015, 4.245], [0.0, 8.029, 4.245], [-6.03, 4.012, 5.685], [2.017, 4.113, 5.638], [2.007, 8.027, 5.707], [-2.017, 3.91, 5.637], [-2.0, 8.029, 5.686], [-6.099, 6.118, 6.976], [-1.934, 5.92, 6.975], [-2.009, 10.036, 7.149], [1.956, 6.058, 7.179], [-1.962, 1.966, 7.18], [-4.017, 6.014, 8.23], [-0.069, 5.76, 8.535], [0.064, 2.258, 8.537], [-4.028, 10.135, 8.665], [0.007, 9.936, 8.666], [-4.508, 4.114, 9.684], [-3.529, 7.924, 9.668], [-7.205, 4.293, 9.73], [-0.827, 7.747, 9.717], [-0.005, 4.006, 10.972], [-5.195, 7.61, 11.753], [-2.848, 4.415, 11.762], [-0.386, 1.196, 11.904], [0.378, 6.82, 11.893], [0.758, 9.64, 12.022], [-4.78, 10.417, 12.003], [-2.011, 10.03, 12.178], [-5.645, 4.794, 12.311], [-2.398, 7.232, 12.284], [0.816, 9.617, 14.894], [3.189, 6.417, 14.867], [-0.009, 4.0, 14.832], [-0.402, 1.215, 14.934], [0.389, 6.79, 14.905], [-2.787, 4.374, 14.954], [-5.261, 7.644, 14.948], [-2.009, 10.027, 15.002], [-5.61, 4.828, 15.053], [-2.436, 7.193, 15.008], [-5.626, 4.808, 17.917], [-0.011, 3.999, 17.807], [-2.419, 7.212, 17.828], [3.206, 6.415, 17.77], [0.804, 9.621, 17.832], [-5.234, 7.62, 17.831], [0.394, 6.815, 17.787], [-2.006, 10.026, 17.868], [-0.408, 1.19, 17.832], [-2.814, 4.398, 17.838]]}}], "notes_on_the_results": {"notes": ["the search could add or remove atoms at the chemical potentials given, as if from a reservoir, and the interface energy includes what that gained; had the two crystals been their only source, with pure elements left over or the alloy's proportions shifted, the same cells would give 0.93 J/m², or less if those elements reacted in turn", "along (001) this ordered alloy is a stack of pure planes, and the search tried only three of each face's four endings, so which parent compound's layer meets the contact, and a surplus of up to a plane, may come from that limit or from only a slight preference"]}, "run_times": ["structure search with the learned potential PET-MAD, 2 runs (104 to 133 atoms): 453 to 492 s each on 16 vCPUs (AMD EPYC).", "r²SCAN relaxation in our DFT code, 2 runs (104 to 133 atoms): 165 to 293 s each on 16 vCPUs (Intel Xeon).", "r²SCAN single point in our DFT code (104 atoms): 503 s on 16 vCPUs (AMD EPYC).", "r²SCAN single point in our DFT code (133 atoms): 137 s on 60 vCPUs (Intel Xeon)."]}